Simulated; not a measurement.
{"series": "HF* → F* + H* on Ru(0001)", "what_changes": "the layer that covers the face", "about": "These values are gathered from the members' own records, and the series may have further members that aren't given here. A pair of members is compared in the methods that have both. The methods disagree on it if two put it in opposite orders, each by more than any stated margin, and it's otherwise too close to tell if one is within that margin. Signs are counted likewise. A percentage is null where the mean size is within the margin. Agreement between methods doesn't show that they're right.", "quantities": [{"quantity": "the top above the free molecule, in eV", "methods_and_checks": ["Plane-wave PAW DFT. rev-vdW-DF2 made the structures and vibrations, from starts that learned potentials proposed, and r²SCAN+rVV10, optB88-vdW and RPBE are single points on those structures. optB88-vdW is close kin to rev-vdW-DF2, so their agreement shows little. RPBE has no dispersion, so it binds large fragments too weakly, to the slab and to each other. A star marks what is adsorbed. Energies are electronic, with no zero-point energy unless they say so. PET-MAD ran with D3 dispersion. A covered cell keeps its whole layer, and no barrier to getting through that is counted. Against 15 barriers of small molecules on Ru, Rh, Ir and NiAl, derived from measurements (three are those of functionals that match molecular beams, one of them RPBE), the mean absolute error was 0.41 eV (46% of the mean size) in rev-vdW-DF2, 0.50 (55%) in r²SCAN+rVV10, 0.35 (39%) in optB88-vdW and 0.16 (18%) in RPBE. On average rev-vdW-DF2 put the 7 from the gas 0.56 eV (77%) too low, the 5 splittings on the surface 0.29 eV (31%) too low and the 3 recombinations 0.28 eV (22%) too high. In rev-vdW-DF2, 29 differences between them of over 0.2 eV (0.87 on average) were 58% off, and 86% had the right sign. So rev-vdW-DF2 missed our pass mark (0.2 eV and 25%, with differences under 50% off and 85% right in sign). RPBE met it. Trends between faces are barely tested. No measured case had a halogen, a precursor or a large ligand, or was on Mo or a silicide. That check is of clean faces. Among spectators only two values were checked, water's binding among O on Ru and CO's barrier to burning among O on Rh (with 0.44 of a layer, against the measured 0.5), and the mean absolute error was 0.18 eV (20% of the mean size) in rev-vdW-DF2, 0.33 (37%) in r²SCAN+rVV10, 0.18 (21%) in optB88-vdW and 0.27 (30%) in RPBE. These are too few for a pass."], "members": [{"member": "none", "rev-vdW-DF2": 0.13, "r²SCAN+rVV10": 0.03, "optB88-vdW": 0.15, "RPBE": 0.52}, {"member": "CO*, 4 in the cell, or 3.9 a nm²", "note": "Its own record lists doubts.", "rev-vdW-DF2": 0.12, "r²SCAN+rVV10": 0.0, "optB88-vdW": 0.13, "RPBE": 0.58}, {"member": "F*, 10 in the cell, or 9.8 a nm²", "note": "Its own record lists doubts. ", "r²SCAN+rVV10": 0.82, "optB88-vdW": 0.86, "RPBE": 1.4}, {"member": "O*, 10 in the cell, or 9.8 a nm²", "rev-vdW-DF2": 0.49, "r²SCAN+rVV10": 0.32, "optB88-vdW": 0.51, "RPBE": 1.05}, {"member": "F*, 12 in the cell, or 11.8 a nm²", "note": "Its own record lists doubts.", "rev-vdW-DF2": 1.06, "r²SCAN+rVV10": 1.1, "optB88-vdW": 1.09, "RPBE": 1.61}]}]}